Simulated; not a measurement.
{"formula": "AgV6O15", "space_group": "P-1", "property": "relaxed structure and formation energy", "method": {"name": "r²SCAN+U (U = 1 eV on V)", "program": "dft", "known_error": "On oxides and halides with a U in our tests, it missed measured formation enthalpies by 0.03 eV per atom and volumes by 1% on average. Its competing phases and elements may have used any of our builds. Put on one zero, their energies agreed within 0.13 meV per atom in nine of ten, but about one magnetic run in fifty ended in another state."}, "notes": ["The hull is built from a list of measured and predicted phases of these elements, in the same method. Most of those were relaxed by a learned potential and then loosely by DFT, which in a few left the potential's cell as it was.", "The energies of the metals with a U, and of O₂, F₂ and Cl₂, each have a shift that is fitted to measured formation enthalpies.", "The states at the Fermi level are averaged over about 0.1 eV.", "A label such as V1 counts that element's sites, in the structure's order.", "The formation energy is relative to fcc Ag, V's fitted energy and O₂'s fitted energy.", "r²SCAN+U can choose the wrong magnetic order, or give one to a crystal that really has none."], "caution": "Some of these results are doubtful; see the notes after them.", "values": {"formation_energy_eV_per_atom": -2.195, "energy_above_hull_meV_per_atom": 4, "band_gap_eV": 0.0, "states_at_fermi_level_per_eV_per_atom": 0.09, "unenhanced_sommerfeld_coefficient_mJ_per_K2_per_mol_of_atoms": 0.21, "density_g_per_cm3": 4.16, "volume_Å3_per_atom": 11.86, "magnetic_order": "ferromagnetic", "kind_of_order_is_decided_in_this_method": false, "net_moment_μB_per_formula_unit": 1.0, "dimensions_of_bonding": 3, "is_polar": false, "nearest_neighbours_Å": {"V–O": 1.58, "Ag–O": 2.4}, "neighbours": {"Ag": "7 O at 2.40 to 2.62 Å", "V1 and V6": "6 O (1 at 1.59, 4 at 1.85 to 1.99 and 1 at 2.32 to 2.43 Å) [VO₆ octahedron, uneven bonds, angles 75 to 107°]", "V2 and V5": "5 O at 1.60 to 2.01 Å [distorted VO₅ square pyramid; 1 more O at 2.60 to 2.63 Å]", "V3": "6 O (1 at 1.58, 3 at 1.79 to 1.89 and 2 at 2.14 to 2.36 Å) [VO₆ octahedron, uneven bonds, angles 72 to 107°]", "V4": "6 O (4 at 1.61 to 1.89 and 2 at 2.17 to 2.32 Å) [VO₆ octahedron, uneven bonds, angles 72 to 106°]", "O1, O9 and O15": "1 V at 1.59 to 1.61 Å and 1 Ag at 2.40 to 2.51 Å (V–O–Ag 129 to 142°)", "O2 and O14": "1 V at 1.60 Å and 2 Ag at 2.42 to 2.62 Å", "O3, O5, O11 and O13": "3 V at 1.88 to 2.01 Å", "O4": "3 V (1 at 1.79, 1 at 1.93 and 1 at 2.14 Å)", "O6 and O10": "4 V (2 at 1.85 to 1.87 and 2 at 2.32 to 2.43 Å, the nearest two 147 to 152° apart)", "O7": "1 V at 1.58 Å", "O8": "2 V at 1.76 and 1.79 Å (179° apart)", "O12": "3 V (1 at 1.79, 1 at 1.92 and 1 at 2.17 Å, the nearest two 135° apart)"}, "shortest_distances_of_other_pairs_Å": {"V–V": 3.05, "Ag–V": 3.62}, "lowest_mixture_of_other_formulas": [{"formula": "AgV3O8", "space_group": "P2_1/m", "share_of_atoms": 0.545, "formation_energy_eV_per_atom": -2.076, "structure_is_from": "the Materials Project"}, {"formula": "V3O7", "space_group": "C2/c", "share_of_atoms": 0.455, "formation_energy_eV_per_atom": -2.347, "structure_is_from": "the Materials Project"}], "energy_above_that_mixture_meV_per_atom": 4}, "structure": {"cell": {"a": 7.174, "b": 7.91, "c": 10.066, "alpha": 70.26, "beta": 90.02, "gamma": 76.86}, "sites": [["Ag", "2i", 0.2495, 0.0021, 0.4031], ["V", "2i", 0.079, 0.6773, 0.896], ["V", "2i", 0.1052, 0.5781, 0.5887], ["V", "2i", 0.1914, 0.2351, 0.8804], ["V", "2i", 0.3079, 0.7685, 0.1156], ["V", "2i", 0.394, 0.4233, 0.4099], ["V", "2i", 0.4183, 0.3206, 0.1052], ["O", "2i", 0.0146, 0.876, 0.7763], ["O", "2i", 0.0491, 0.7993, 0.5247], ["O", "2i", 0.0666, 0.7322, 0.0746], ["O", "2i", 0.1179, 0.5285, 0.776], ["O", "2i", 0.1285, 0.4859, 0.426], ["O", "2i", 0.1575, 0.3758, 0.0546], ["O", "2i", 0.1957, 0.2191, 0.7277], ["O", "2i", 0.2501, 1.0003, 0.0011], ["O", "2i", 0.3058, 0.7784, 0.2723], ["O", "2i", 0.3418, 0.6371, 0.9403], ["O", "2i", 0.3706, 0.5173, 0.5724], ["O", "2i", 0.3826, 0.47, 0.2231], ["O", "2i", 0.4327, 0.2681, 0.9253], ["O", "2i", 0.4489, 0.202, 0.4748], ["O", "2i", 0.4546, 0.1215, 0.2238]], "relaxed_in": "r²SCAN+U (U = 1 eV on V)", "before_relaxation": {"source": "a calculated one from the Materials Project", "space_group": "P-1", "cell": {"a": 7.318, "b": 7.998, "c": 10.226, "alpha": 70.78, "beta": 90, "gamma": 76.78}, "sites": [["Ag", "2i", 0.2482, 0.0071, 0.4027], ["V", "2i", 0.0813, 0.6748, 0.8993], ["V", "2i", 0.106, 0.5757, 0.5897], ["V", "2i", 0.1916, 0.2338, 0.8806], ["V", "2i", 0.3081, 0.7677, 0.1179], ["V", "2i", 0.3939, 0.4242, 0.4101], ["V", "2i", 0.4186, 0.3251, 0.1008], ["O", "2i", 0.0267, 0.8758, 0.7788], ["O", "2i", 0.0501, 0.7992, 0.527], ["O", "2i", 0.0668, 0.7331, 0.0769], ["O", "2i", 0.1183, 0.5263, 0.7775], ["O", "2i", 0.1288, 0.4849, 0.4265], ["O", "2i", 0.1572, 0.3715, 0.0544], ["O", "2i", 0.196, 0.2162, 0.7266], ["O", "2i", 0.2502, 0.9993, 0.0005], ["O", "2i", 0.3039, 0.7844, 0.2741], ["O", "2i", 0.3427, 0.6293, 0.9461], ["O", "2i", 0.371, 0.516, 0.573], ["O", "2i", 0.3816, 0.4734, 0.2227], ["O", "2i", 0.4333, 0.267, 0.9231], ["O", "2i", 0.4497, 0.2006, 0.4731], ["O", "2i", 0.4646, 0.124, 0.2213]]}}, "notes_on_the_results": {"notes": ["DFT reaches this structure both by itself and after a learned potential has taken the relaxation's first steps. No distortion of lower symmetry was looked for, except any that an order of spins or orbitals brings, so the crystal may be unstable against one.", "Through its 7 O, Ag shares edges with 2 Ag, and corners with 7 V. Through its 5 to 6 O, each V shares edges with 2 to 5 V, and corners with 0 to 2 Ag and 3 to 4 V (V–O–V 108 to 179°).", "Another structure of this formula, one from Alexandria in space group Cm, lies 3 meV per atom above the crystal, which counts as a tie, and has nearly the same volume.", "The magnetic order is undecided, since the lowest states are too close to rank with confidence.", "Occupations of the d shells' natural orbitals, out of 1 for each spin, with U = 1 eV on V: V1, majority 0.47, 0.39, 0.32 × 2, 0.31 and minority 0.37, 0.30, 0.29 × 2, 0.15; V2, majority 0.39, 0.36, 0.33, 0.32, 0.29 and minority 0.38, 0.32, 0.31, 0.30, 0.20; V3, majority 0.41, 0.39, 0.32 × 2, 0.30 and minority 0.38, 0.31 × 2, 0.29, 0.18; V4, majority 0.41, 0.39, 0.33, 0.31, 0.30 and minority 0.37, 0.32, 0.30, 0.29, 0.20. Other sites are left out.", "The electrons with a U may settle in several states, and this is the lowest that a search found in this cell.", "Its Fermi level lies about 0.5 eV above a gap of about 0.8 eV, with 2 electrons between them for every 44 atoms.", "The crystal comes out as a metal with its U, which suits insulators: a U favours moments, and an order of charges or orbitals that would open a gap can be missed."]}, "run_times": {"relaxation_and_ground_state": ["The learned potential PET-OMat, first guess at the structure, which DFT may not use (44 atoms): 13 s on 4 vCPUs (Intel Xeon).", "r²SCAN+U single point, 25 runs: from 19 s (44 atoms, 24 k-points, spin-polarised) to 10 min (88 atoms, 96 k-points, spin-polarised) on 16 vCPUs, summing to 54 min.", "r²SCAN+U search for the lowest filling of the orbitals, 3 runs (44 atoms, 8 k-points, spin-polarised, light settings): 19 s to 7.4 min each on 16 vCPUs, summing to 9.0 min.", "r²SCAN+U relaxation, 4 runs (spin-polarised): from 63 s (44 atoms, 36 k-points, 7 steps) to 7.8 min (88 atoms, 48 k-points, 9 steps) on 16 vCPUs, summing to 15 min.", "r²SCAN+U relaxation (44 atoms, 90 k-points, spin-polarised, 4 steps): 7.7 min on 16 vCPUs (AMD EPYC).", "r²SCAN+U single point, 4 runs (spin-polarised, light settings): from 42 s (44 atoms, 45 k-points) to 4.8 min (88 atoms, 24 k-points) on 16 vCPUs, summing to 8.6 min.", "r²SCAN+U single point with band energies, 2 runs (44 atoms, 192 k-points, spin-polarised): 3.9 min (bands at 46 k-points) and 6.4 min (bands at 250 k-points) on 16 vCPUs (Intel Xeon).", "Together these used 28 vCPU-hours."]}}